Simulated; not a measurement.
{"formula": "Ba3PdAs4", "space_group": "Immm", "property": "plasma frequency and Fermi velocity", "method": {"name": "r²SCAN+rVV10", "program": "The DFT code and BoltzTraP2 26.3.1", "known_error": "In our tests on 28 metals, its plasma frequencies missed the measured ones by 13% in the median and were mostly too high, most of all in the magnets Fe and FeSn, at 1.7 and 2.6 times the measured."}, "notes": ["BoltzTraP2 interpolated the bands from 2800 irreducible k-points. The sums over the Fermi surface are at 300 K, without spin–orbit coupling. The plasma frequency is Drude's, unscreened. All electrons are taken to have one mean free path λ, which isn't calculated. Correlations that make electrons heavier are left out."], "caution": "Some of these results are doubtful; see the notes after them.", "values": {"plasma_frequency_eV": 1.17, "rms_fermi_velocity_1e5_m_per_s": 2.64, "resistivity_times_mean_free_path_1e-16_ohm_m2": 103, "lowest_plasma_frequency_eV": 0.53, "highest_plasma_frequency_eV": 1.73, "resistivity_times_mean_free_path_along_best_axis_1e-16_ohm_m2": 52.0, "resistivity_times_mean_free_path_along_worst_axis_1e-16_ohm_m2": 395}, "structure": {"cell": {"a": 5.094, "b": 5.82, "c": 16.267}, "sites": [["Ba", "2a", 0, 0, 0], ["Ba", "4j", 0.5, 0, 0.3076], ["Pd", "2c", 0.5, 0.5, 0], ["As", "8l", 0, 0.2846, 0.3839]], "relaxed_in": "r²SCAN+rVV10", "starting_structure": "a calculated one from the Alexandria database"}, "ground_state": {"method": "r²SCAN+rVV10", "program": "dft", "energy_above_hull_meV_per_atom": 67, "magnetic_order": "none"}, "notes_on_the_results": {"notes": ["The plasma frequency is 1.73 eV along b, 0.89 along a and 0.53 along c, with a root mean square of 1.17. On their own k-mesh, these sums have 0.23 states per eV and atom at the Fermi level.", "The resistivity times λ is 52.0 × 10⁻¹⁶ Ω m² along b, 137 along a and 395 along c, with a harmonic mean of 103.", "In this method it has few carriers, whose number rests on a slight overlap of the bands, so these figures are only rough."]}, "run_times": {"this_property": ["r²SCAN+rVV10 single point with band energies, 10 runs (8 atoms, 200 k-points): from 9 s (bands at 65 k-points) to 75 s (bands at 1,400 k-points) on 16 vCPUs, summing to 4.3 min.", "BoltzTraP2, band interpolation and Boltzmann transport, 5 runs (8 atoms, 3 bands): from 2 s (65 irreducible k-points) to 49 s (2,800 irreducible k-points) on 4 vCPUs (AMD EPYC), summing to 63 s.", "Together these used 73 vCPU-minutes."]}}